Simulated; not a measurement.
{"formula": "K2SrInAs2", "space_group": "Pmc2_1", "property": "relaxed structure and formation energy", "method": {"name": "r²SCAN+rVV10", "program": "dft"}, "notes": ["A learned potential took the relaxation's first steps, and DFT finished it. No distortion of lower symmetry was looked for, except any that an order of spins or orbitals brings, so the crystal may be unstable against one.", "The hull is built from a list of measured and predicted phases of these elements, in the same method. Most of those were relaxed by a learned potential and then loosely by DFT, which in a few left the potential's cell as it was.", "The states at the Fermi level are averaged over about 0.1 eV.", "A label such as K1 counts that element's sites, in the structure's order.", "The formation energy is relative to bcc K, fcc Sr (ferromagnetic in r²SCAN+rVV10, unlike the real metal; the moments lower that metal by about 8 meV per Sr atom), fcc In and grey As.", "Our list of phases has no other structure of this formula, so none was compared."], "caution": "Some of these results are doubtful; see the notes after them.", "structure": {"cell": {"a": 4.456, "b": 9.322, "c": 8.716}, "sites": [["K", "2a", 0, 0.1831, 0], ["K", "2b", 0.5, 0.0829, 0.3168], ["Sr", "2a", 0, 0.4501, 0.3976], ["In", "2b", 0.5, 0.3068, 0.7066], ["As", "2a", 0, 0.1618, 0.6004], ["As", "2b", 0.5, 0.4165, 0.1266]], "relaxed_in": "r²SCAN+rVV10", "before_relaxation": {"source": "a calculated one from the Alexandria database", "space_group": "Pmc2_1", "cell": {"a": 5.235, "b": 9.161, "c": 7.822}, "sites": [["K", "2a", 0, 0.1501, 0], ["K", "2b", 0.5, 0.0865, 0.3185], ["Sr", "2a", 0, 0.4672, 0.3323], ["In", "2b", 0.5, 0.3142, 0.6721], ["As", "2a", 0, 0.2099, 0.5963], ["As", "2b", 0.5, 0.3848, 0.0461]]}}, "values": {"formation_energy_eV_per_atom": -0.763, "energy_above_hull_meV_per_atom": 45, "cohesive_energy_eV_per_atom": 2.86, "band_gap_eV": 0.0, "states_at_fermi_level_per_eV_per_atom": 0.21, "unenhanced_sommerfeld_coefficient_mJ_per_K2_per_mol_of_atoms": 0.49, "density_g_per_cm3": 3.95, "volume_Å3_per_atom": 30.18, "magnetic_order": "none", "dimensions_of_bonding": 3, "is_polar": true, "nearest_neighbours_Å": {"In–As": 2.67, "Sr–As": 3.22, "K–As": 3.3}, "neighbours": {"K1": "4 As (2 at 3.30, 1 at 3.33 and 1 at 3.49 Å) [KAs₄, with angles of 85, 102, 112 and 123°]", "K2": "5 As (2 at 3.41, 1 at 3.52 and 2 at 3.70 Å) and 4 K (2 at 3.67 and 2 at 3.70 Å)", "Sr": "5 As (1 at 3.22, 2 at 3.24 and 2 at 3.26 Å) [SrAs₅ square pyramid]", "In": "3 As (1 at 2.67 and 2 at 2.77 Å) [InAs₃ trigonal pyramid]", "As1": "2 In at 2.77 Å (107° apart), 1 Sr at 3.22 Å and 6 K at 3.33 to 3.70 Å", "As2": "1 In at 2.67 Å, 4 Sr (2 at 3.24 and 2 at 3.26 Å) and 3 K (2 at 3.30 and 1 at 3.52 Å)"}, "shortest_distances_of_other_pairs_Å": {"K–Sr": 3.53, "K–In": 3.58, "Sr–In": 3.59}, "lowest_mixture_of_other_formulas": [{"formula": "K6InAs3", "space_group": "P1", "share_of_atoms": 0.417, "formation_energy_eV_per_atom": -0.576, "structure_is_by_analogy": true}, {"formula": "Sr3InAs3", "space_group": "Pnma", "share_of_atoms": 0.389, "formation_energy_eV_per_atom": -1.219, "structure_is_by_analogy": true}, {"formula": "K3InAs2", "space_group": "Ibam", "share_of_atoms": 0.125, "formation_energy_eV_per_atom": -0.604, "structure_is_by_analogy": true}, {"formula": "K3In7", "space_group": "Cmcm", "share_of_atoms": 0.069, "formation_energy_eV_per_atom": -0.26, "structure_is_by_analogy": true}], "energy_above_that_mixture_meV_per_atom": 45}, "notes_on_the_results": {"notes": ["The crystal's relaxation moved far from the starting structure.", "Through its 5 As, Sr shares edges with 4 Sr and 2 In, and corners with 4 Sr (Sr–As–Sr 152°) and 2 In. Through its 3 As, In shares edges with 2 Sr, and corners with 2 Sr and 2 In (In–As–In 107°). That count leaves out K.", "No moments survive from a start with parallel spins.", "It has no gap, as the valence and conduction bands overlap, by at least 0.46 eV."], "on_the_method": {"known_error": "On compounds with a large volume per atom in our tests, it missed measured formation enthalpies by 0.06 eV per atom and volumes by 1.7% on average. Its competing phases and elements may have used any of our builds. Put on one zero, their energies agreed within 0.13 meV per atom in nine of ten, but about one magnetic run in fifty ended in another state."}}, "run_times": {"relaxation_and_ground_state": ["The learned potential PET-MAD, first guess at the structure, which DFT may not use (12 atoms): 13 s on 4 vCPUs (Intel Xeon).", "r²SCAN+rVV10 single point, 2 runs (12 atoms): 22 s (90 k-points, light settings) and 40 s (45 k-points, spin-polarised) on 4 vCPUs (Intel Xeon).", "r²SCAN+rVV10 single point, 2 runs (12 atoms): 7 s (240 k-points) and 23 s (90 k-points, spin-polarised, light settings) on 16 vCPUs.", "r²SCAN+rVV10 relaxation, 2 runs (12 atoms): 26 s (96 k-points, 7 steps) and 44 s (240 k-points, 9 steps) on 16 vCPUs (Intel Xeon).", "r²SCAN+rVV10 single point with band energies, 4 runs (12 atoms, 126 k-points): from 13 s (bands at 10 k-points) to 42 s (bands at 391 k-points) on 16 vCPUs (Intel Xeon), summing to 1.8 min.", "Together these used 61 vCPU-minutes."]}}